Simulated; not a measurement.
{"formula": "LaAg5F8", "space_group": "I-4m2", "property": "band gap", "method": {"name": "HSE06, without phonons or spin–orbit coupling, but for the values that name the coupling", "program": "dft", "known_error": "In our tests on 80 compounds of Cu or Ag, HSE06 missed the measured gap by 0.35 eV on average, and was usually too narrow."}, "notes": ["Coordinates of k are in the reciprocal axes of the conventional cell."], "structure": {"cell": {"a": 7.572, "c": 7.46}, "sites": [["Ag", "2a", 0, 0, 0], ["Ag", "8i", 0.2474, 0, 0.3272], ["La", "2c", 0, 0.5, 0.25], ["F", "8i", 0.2014, 0, 0.6492], ["F", "8i", 0.3133, 0, 0.0197]], "relaxed_in": "r²SCAN", "starting_structure": "a calculated one from the Alexandria database"}, "values": {"band_gap_eV": 2.67, "gap_type": "indirect", "valence_top_at": "zone-boundary point k = (0.5, 0.5, 0)", "conduction_bottom_at": "Γ", "least_direct_gap_eV": 2.9, "least_direct_gap_at": "Γ", "band_gap_with_spin_orbit_eV": 2.62}, "ground_state": {"method": "r²SCAN", "program": "dft", "energy_above_hull_meV_per_atom": 41, "band_gap_eV": 1.29, "magnetic_order": "none"}, "notes_on_the_results": {"notes": ["The gap with spin–orbit coupling is HSE06's, less the 0.05 eV that the coupling takes from the gap in r²SCAN on this structure."]}, "run_times": {"this_property": ["HSE06 single point (14 atoms, 4×4×4 k-mesh): 27 s on 16 vCPUs (AMD EPYC).", "r²SCAN+SOC single point with band energies (14 atoms, 45 k-points, with a search for the band edges over many further k-points): 47 s on 16 vCPUs (AMD EPYC).", "Together these used 20 vCPU-minutes.", "Of these, the runs added for a study of the band edges with spin–orbit coupling (methods run: r²SCAN+SOC) used 13 vCPU-minutes.", "A calculation may also rest on runs that weren't added for it."]}}